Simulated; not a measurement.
{"formula": "NiPdF2", "space_group": "R-3m", "property": "magnetic ground state among collinear orders", "method": {"name": "r²SCAN+U+rVV10 (U = 2.4 eV on Ni)", "program": "dft", "known_error": "On oxides and halides with a U in our tests, it told rightly whether a magnet has a net moment or is an antiferromagnet in 158 of 184, missed measured ordered moments by 0.3 μB on average, and gave an order to 10 of 11 that really have none. Its competing phases and elements may have used any of our builds. Put on one zero, their energies agreed within 0.13 meV per atom in nine of ten, but about one magnetic run in fifty ended in another state."}, "notes": ["The moments are spins alone, and a site's is that within a sphere whose radius is about 0.4 of its atom's shortest bond."], "caution": "Some of these results are doubtful; see the notes after them.", "values": {"magnetic_order": "antiferromagnetic", "kind_of_order_is_decided_in_this_method": false, "net_moment_μB_per_formula_unit": 0.0, "site_moments_μB": {"Ni": [1.72, -1.72], "Pd": [0.26, -0.26], "F": [0.11, -0.11]}, "list_of_orders": [{"order": "parallel spins with the moments on Pd reversed", "energy_meV_per_magnetic_atom": -1.7}, {"order": "parallel spins", "energy_meV_per_magnetic_atom": 0}, {"order": "the ground state's order (spins opposed in none of the Ni–Ni pairs at 2.87 Å and all at 8.04 Å)", "energy_meV_per_magnetic_atom": 0.9}, {"order": "spins opposed in half of the Ni–Ni pairs at 2.87 Å and 1/3 at 8.04 Å", "energy_meV_per_magnetic_atom": 6.0}]}, "structure": {"cell": {"a": 2.869, "c": 23.519}, "sites": [["Ni", "3a", 0, 0, 0], ["Pd", "3b", 0, 0, 0.5], ["F", "6c", 0, 0, 0.3793]], "relaxed_in": "r²SCAN+U+rVV10 (U = 2.4 eV on Ni)", "starting_structure": "a calculated one from the Alexandria database"}, "ground_state": {"method": "r²SCAN+U+rVV10", "program": "dft", "energy_above_hull_meV_per_atom": 533}, "notes_on_the_results": {"notes": ["By their coarse meshes of k-points, the list's energies can be several meV off.", "The crystal's strongest bonds, judged by their lengths, formed layers before its relaxation, and now form a three-dimensional network.", "The magnetic order is undecided, since the lowest states are too close to rank with confidence. One of them has a net moment of 1.7 μB per formula unit, and the values are for another. Spins are parallel out to 7.59 Å, and opposed in all of the Ni–Ni pairs at 8.01 Å and in all at 8.51 Å. The spins form alternating (001) layers, 7.8 Å apart.", "This is the lowest state found from 20 collinear starts. The list's distances and energies, per Ni, are from rougher runs with fewer k-points, on the structure relaxed from parallel spins. With the two compared states relaxed and with the full k-points, this state lies 0.7 meV per Ni below the state that is the list's zero. The list leaves out further states, from +7.7 up.", "The electrons with a U may settle in several states, and this is the lowest that a search found in this cell.", "The crystal comes out as a metal with its U, which suits insulators: a U favours moments, and an order of charges or orbitals that would open a gap can be missed."]}}